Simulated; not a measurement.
{"series": "The ions of Cr(O)X3, in the gas", "what_changes": "the ligand X", "about": "These values are gathered from the members' own records, and the series may have further members that aren't given here. A pair of members is compared in the methods that have both. The methods disagree on it if two put it in opposite orders, each by more than any stated margin, and it's otherwise too close to tell if one is within that margin. Signs are counted likewise. A percentage is null where the mean size is within the margin. Agreement between methods doesn't show that they're right.", "quantities": [{"quantity": "the vertical ionisation energy, in eV", "methods_and_checks": ["Single points in PySCF, in a triple-zeta basis with diffuse functions (quadruple zeta for CCSD(T)), on ωB97X-D3(BJ) structures, with a shared spin–orbit shift and, unless the value is vertical, zero-point energy. A member may never have been made. The check that follows covers only the members that are marked as within it. On 24 measured vertical ionisation energies of transition metals' compounds (d⁰ and d¹⁰ halides and oxides, metallocenes and two carbonyls), ωB97M-V is off by a mean of 0.22 eV (2.3%), which passes the limit of 5% that was set beforehand, as do its trends."], "members": [{"member": "CrOF3 (X = F)", "note": "ωB97M-V is 0.74 eV from CCSD(T) for this value, so the main value is unsure. CCSD(T) is unsure, since its triples move it by 1.43 eV for this value. Its own record has more doubts.", "ωB97M-V": 12.03, "PBE0-D3(BJ)": 11.85, "r²SCAN-D4": 11.07, "B2GP-PLYP-D3(BJ)": 8.71, "CCSD(T)": 11.28}, {"member": "CrOCl3 (X = Cl)", "note": "ωB97M-V is 0.80 eV from CCSD(T) for this value, so the main value is unsure. CCSD(T) is unsure, since its triples move it by 1.18 eV for this value. Its own record has more doubts.", "ωB97M-V": 10.63, "PBE0-D3(BJ)": 10.36, "r²SCAN-D4": 9.76, "B2GP-PLYP-D3(BJ)": 7.36, "CCSD(T)": 9.83}, {"member": "CrOBr3 (X = Br)", "note": "ωB97M-V is 0.86 eV from CCSD(T) for this value, so the main value is unsure. CCSD(T) is unsure, since its triples move it by 1.10 eV for this value. Its own record has more doubts.", "ωB97M-V": 10.14, "PBE0-D3(BJ)": 9.81, "r²SCAN-D4": 9.25, "B2GP-PLYP-D3(BJ)": 6.82, "CCSD(T)": 9.27}], "agreement": {"margin": 0.05, "all methods": {"on_each_member's_sign": {"agree": 3, "disagree": 0}, "on_each_pair's_order": {"agree": 3, "disagree": 0}}, "PBE0-D3(BJ) against ωB97M-V": {"on_each_member's_sign": {"agree": 3, "disagree": 0}, "on_each_pair's_order": {"agree": 3, "disagree": 0}, "mean_difference": -0.26, "mean_absolute_difference_as_percent_of_the_mean_size": 2.4, "mean_absolute_difference_in_changes_between_members_as_percent_of_their_mean_size": 7.9}, "r²SCAN-D4 against ωB97M-V": {"on_each_member's_sign": {"agree": 3, "disagree": 0}, "on_each_pair's_order": {"agree": 3, "disagree": 0}, "mean_difference": -0.907, "mean_absolute_difference_as_percent_of_the_mean_size": 8.3, "mean_absolute_difference_in_changes_between_members_as_percent_of_their_mean_size": 4.8}, "B2GP-PLYP-D3(BJ) against ωB97M-V": {"on_each_member's_sign": {"agree": 3, "disagree": 0}, "on_each_pair's_order": {"agree": 3, "disagree": 0}, "mean_difference": -3.3, "mean_absolute_difference_as_percent_of_the_mean_size": 30.2, "mean_absolute_difference_in_changes_between_members_as_percent_of_their_mean_size": 2.6}, "CCSD(T) against ωB97M-V": {"on_each_member's_sign": {"agree": 3, "disagree": 0}, "on_each_pair's_order": {"agree": 3, "disagree": 0}, "mean_difference": -0.807, "mean_absolute_difference_as_percent_of_the_mean_size": 7.4, "mean_absolute_difference_in_changes_between_members_as_percent_of_their_mean_size": 6.3}}}, {"quantity": "the adiabatic ionisation energy, in eV", "methods_and_checks": ["Single points in PySCF, in a triple-zeta basis with diffuse functions (quadruple zeta for CCSD(T)), on ωB97X-D3(BJ) structures, with a shared spin–orbit shift and, unless the value is vertical, zero-point energy. A member may never have been made. Each ion has the lowest form that any start reached. Other isomers weren't searched for, and may lie lower. The check that follows covers only the members that are marked as within it. On 23 measured adiabatic ionisation energies of transition metals' compounds (small oxides, carbonyls, Cp compounds and three monofluorides), ωB97M-V is off by a mean of 0.22 eV (2.9%), which passes the limit of 5% that was set beforehand, as do its trends."], "members": [{"member": "CrOF3 (X = F)", "note": "ωB97M-V is 0.54 eV from CCSD(T) for this value, so the main value is unsure. CCSD(T) is unsure, since its triples move it by 1.07 eV for this value. Its own record has more doubts.", "ωB97M-V": 11.56, "PBE0-D3(BJ)": 11.4, "r²SCAN-D4": 10.77, "B2GP-PLYP-D3(BJ)": 8.67, "CCSD(T)": 11.01}, {"member": "CrOCl3 (X = Cl)", "note": "ωB97M-V is 0.64 eV from CCSD(T) for this value, so the main value is unsure. CCSD(T) is unsure, since its triples move it by 0.95 eV for this value. Its own record has more doubts.", "ωB97M-V": 10.34, "PBE0-D3(BJ)": 10.11, "r²SCAN-D4": 9.61, "B2GP-PLYP-D3(BJ)": 7.42, "CCSD(T)": 9.7}, {"member": "CrOBr3 (X = Br)", "note": "ωB97M-V is 0.70 eV from CCSD(T) for this value, so the main value is unsure. CCSD(T) is unsure, since its triples move it by 0.91 eV for this value. Its own record has more doubts.", "ωB97M-V": 9.88, "PBE0-D3(BJ)": 9.6, "r²SCAN-D4": 9.13, "B2GP-PLYP-D3(BJ)": 6.8, "CCSD(T)": 9.17}], "agreement": {"margin": 0.05, "all methods": {"on_each_member's_sign": {"agree": 3, "disagree": 0}, "on_each_pair's_order": {"agree": 3, "disagree": 0}}, "PBE0-D3(BJ) against ωB97M-V": {"on_each_member's_sign": {"agree": 3, "disagree": 0}, "on_each_pair's_order": {"agree": 3, "disagree": 0}, "mean_difference": -0.223, "mean_absolute_difference_as_percent_of_the_mean_size": 2.1, "mean_absolute_difference_in_changes_between_members_as_percent_of_their_mean_size": 7.1}, "r²SCAN-D4 against ωB97M-V": {"on_each_member's_sign": {"agree": 3, "disagree": 0}, "on_each_pair's_order": {"agree": 3, "disagree": 0}, "mean_difference": -0.757, "mean_absolute_difference_as_percent_of_the_mean_size": 7.1, "mean_absolute_difference_in_changes_between_members_as_percent_of_their_mean_size": 3.6}, "B2GP-PLYP-D3(BJ) against ωB97M-V": {"on_each_member's_sign": {"agree": 3, "disagree": 0}, "on_each_pair's_order": {"agree": 3, "disagree": 0}, "mean_difference": -2.96, "mean_absolute_difference_as_percent_of_the_mean_size": 28.0, "mean_absolute_difference_in_changes_between_members_as_percent_of_their_mean_size": 11.3}, "CCSD(T) against ωB97M-V": {"on_each_member's_sign": {"agree": 3, "disagree": 0}, "on_each_pair's_order": {"agree": 3, "disagree": 0}, "mean_difference": -0.633, "mean_absolute_difference_as_percent_of_the_mean_size": 6.0, "mean_absolute_difference_in_changes_between_members_as_percent_of_their_mean_size": 9.5}}}, {"quantity": "the adiabatic electron affinity, in eV", "methods_and_checks": ["Single points in PySCF, in a triple-zeta basis with diffuse functions (quadruple zeta for CCSD(T)), on ωB97X-D3(BJ) structures, with a shared spin–orbit shift and, unless the value is vertical, zero-point energy. A member may never have been made. Each ion has the lowest form that any start reached. Other isomers weren't searched for, and may lie lower. The check that follows covers only the members that are marked as within it. On 36 measured adiabatic electron affinities of transition metals' compounds (mostly oxides and carbonyls, with only two halides), ωB97M-V is off by a mean of 0.20 eV (9.8%), which passes the limit of 12% that was set beforehand, as do its trends."], "members": [{"member": "CrOF3 (X = F)", "note": "CCSD(T) is unsure, since its triples move it by 0.70 eV for this value. The double hybrid lies 0.77 eV outside the other functionals' range for this value. Either side may be wrong, as where one determinant describes a species badly. Its own record has more doubts.", "ωB97M-V": 4.07, "PBE0-D3(BJ)": 3.87, "r²SCAN-D4": 3.36, "B2GP-PLYP-D3(BJ)": 4.84, "CCSD(T)": 3.8}, {"member": "CrOCl3 (X = Cl)", "note": "ωB97M-V is 0.42 eV from CCSD(T) for this value, so the main value is unsure. CCSD(T) is unsure, since its triples move it by 0.76 eV for this value. Its own record has more doubts.", "ωB97M-V": 4.62, "PBE0-D3(BJ)": 4.36, "r²SCAN-D4": 3.89, "B2GP-PLYP-D3(BJ)": 4.89, "CCSD(T)": 4.2}, {"member": "CrOBr3 (X = Br)", "note": "ωB97M-V is 0.44 eV from CCSD(T) for this value, so the main value is unsure. CCSD(T) is unsure, since its triples move it by 0.76 eV for this value. Its own record has more doubts.", "ωB97M-V": 4.66, "PBE0-D3(BJ)": 4.37, "r²SCAN-D4": 3.89, "B2GP-PLYP-D3(BJ)": 4.74, "CCSD(T)": 4.22}], "agreement": {"margin": 0.05, "all methods": {"on_each_member's_sign": {"agree": 3, "disagree": 0}, "on_each_pair's_order": {"agree": 0, "disagree": 1, "too_close_to_tell": 2}}, "PBE0-D3(BJ) against ωB97M-V": {"on_each_member's_sign": {"agree": 3, "disagree": 0}, "on_each_pair's_order": {"agree": 2, "disagree": 0, "too_close_to_tell": 1}, "mean_difference": -0.25, "mean_absolute_difference_as_percent_of_the_mean_size": 5.6, "mean_absolute_difference_in_changes_between_members_as_percent_of_their_mean_size": 15.3}, "r²SCAN-D4 against ωB97M-V": {"on_each_member's_sign": {"agree": 3, "disagree": 0}, "on_each_pair's_order": {"agree": 2, "disagree": 0, "too_close_to_tell": 1}, "mean_difference": -0.737, "mean_absolute_difference_as_percent_of_the_mean_size": 16.6, "mean_absolute_difference_in_changes_between_members_as_percent_of_their_mean_size": 10.2}, "B2GP-PLYP-D3(BJ) against ωB97M-V": {"on_each_member's_sign": {"agree": 3, "disagree": 0}, "on_each_pair's_order": {"agree": 0, "disagree": 1, "too_close_to_tell": 2}, "mean_difference": 0.373, "mean_absolute_difference_as_percent_of_the_mean_size": 8.4, "mean_absolute_difference_in_changes_between_members_as_percent_of_their_mean_size": 116.9}, "CCSD(T) against ωB97M-V": {"on_each_member's_sign": {"agree": 3, "disagree": 0}, "on_each_pair's_order": {"agree": 2, "disagree": 0, "too_close_to_tell": 1}, "mean_difference": -0.377, "mean_absolute_difference_as_percent_of_the_mean_size": 8.5, "mean_absolute_difference_in_changes_between_members_as_percent_of_their_mean_size": 28.8}}}, {"quantity": "the peak of the total cross section for ionisation by electrons, in Å²", "methods_and_checks": ["The binary-encounter-Bethe (BEB) model, on PySCF's Hartree–Fock orbitals with its threshold moved to DFT's ionisation energy, or on G₀W₀'s levels from ωB97X-D3(BJ). Both have core potentials beyond Ne. On 1 measured peak cross section of a transition metal's compound, BEB on Hartree–Fock's levels is off by 0.30 Å² (2.0%), but that is too few to judge."], "members": [{"member": "CrOF3 (X = F)", "note": "In the reference determinant of B2GP-PLYP-D3(BJ), CrOF3 is a mixture of spins (⟨S²⟩ is 1.35, against 0.75 for a pure doublet), which makes B2GP-PLYP-D3(BJ) less sure.", "BEB on Hartree–Fock's levels": 6.47, "BEB on G₀W₀'s levels": 8.04}, {"member": "CrOCl3 (X = Cl)", "note": "In the reference determinant of B2GP-PLYP-D3(BJ), CrOCl3 is a mixture of spins (⟨S²⟩ is 1.31, against 0.75 for a pure doublet), which makes B2GP-PLYP-D3(BJ) less sure.", "BEB on Hartree–Fock's levels": 12.5, "BEB on G₀W₀'s levels": 14.4}, {"member": "CrOBr3 (X = Br)", "note": "In the reference determinant of B2GP-PLYP-D3(BJ), CrOBr3 is a mixture of spins (⟨S²⟩ is 1.39, against 0.75 for a pure doublet), which makes B2GP-PLYP-D3(BJ) less sure.", "BEB on Hartree–Fock's levels": 14.7, "BEB on G₀W₀'s levels": 16.9}], "agreement": {"BEB on G₀W₀'s levels against BEB on Hartree–Fock's levels": {"on_each_member's_sign": {"agree": 3, "disagree": 0}, "on_each_pair's_order": {"agree": 3, "disagree": 0}, "mean_difference": 1.89, "mean_absolute_difference_as_percent_of_the_mean_size": 16.8, "mean_absolute_difference_in_changes_between_members_as_percent_of_their_mean_size": 7.7}}}, {"quantity": "the mean static electronic polarisability, in Å³", "methods_and_checks": ["ωB97M-V without its VV10 term, in PySCF, with all electrons in x2c-TZVPPall and diffuse functions. The polarisability is the electronic part alone, from the dipole in small static fields. The check that follows covers only the members that are marked as within it. On 16 measured polarisabilities (of hydrides, halides, three metallocenes and OsO4), ωB97M-V is off by a mean of 0.31 Å³ (3.6%), which passes the limit of 6% that was set beforehand, as do its trends."], "members": [{"member": "CrOF3 (X = F)", "note": "In the reference determinant of B2GP-PLYP-D3(BJ), CrOF3 is a mixture of spins (⟨S²⟩ is 1.35, against 0.75 for a pure doublet), which makes B2GP-PLYP-D3(BJ) less sure.", "ωB97M-V": 5.42}, {"member": "CrOCl3 (X = Cl)", "note": "In the reference determinant of B2GP-PLYP-D3(BJ), CrOCl3 is a mixture of spins (⟨S²⟩ is 1.31, against 0.75 for a pure doublet), which makes B2GP-PLYP-D3(BJ) less sure.", "ωB97M-V": 12.4}, {"member": "CrOBr3 (X = Br)", "note": "In the reference determinant of B2GP-PLYP-D3(BJ), CrOBr3 is a mixture of spins (⟨S²⟩ is 1.39, against 0.75 for a pure doublet), which makes B2GP-PLYP-D3(BJ) less sure.", "ωB97M-V": 16.1}]}]}